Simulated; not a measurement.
{"formula": "V2Mn", "space_group": "I4/mmm", "property": "magnetic ordering temperature, exchange couplings and magnons", "method": {"name": "r²SCAN linear response, with a classical Monte Carlo", "program": "The DFT code and UppASD 6.0.2"}, "notes": ["The spins are turned slightly, with all the electrons free to relax, and the energy is mapped on E = −Σ J e·e over pairs of unit vectors, so a positive J favours parallel spins.", "The model leaves out anisotropy, which can hold a collinear order against a small gain.", "The Curie–Weiss temperature is much rougher than an ordering temperature, and can have the wrong sign where couplings compete.", "A coupling's neighbours are the number of such pairs that an atom of its first site has, on average.", "The remaining notes are on the crystal's structure and ground state.", "r²SCAN can give a metal moments that are too large, or that the real one lacks, and can choose the wrong order."], "caution": "Some of these results are doubtful; see the notes after them.", "values": {"neel_temperature_K": 498, "mean_field_temperature_K": 972, "curie_weiss_temperature_K": -3450, "model_keeps_the_order": false, "magnon_bandwidth_meV": null, "mean_spins_with_what_they_induce_μB": {"V": 0.85, "Mn": 1.13}, "chief_couplings": [{"pair": "V–Mn", "distance_Å": 2.5, "neighbours": 4, "spins": "opposed", "J_meV": -57.9}, {"pair": "V–Mn", "distance_Å": 3.0, "neighbours": 1, "spins": "parallel", "J_meV": -13.3}, {"pair": "V–Mn", "distance_Å": 4.17, "neighbours": 4, "spins": "parallel", "J_meV": -6.2}, {"pair": "V–Mn", "distance_Å": 4.8, "neighbours": 8, "spins": "opposed", "J_meV": -7.2}, {"pair": "V–V", "distance_Å": 2.58, "neighbours": 4, "spins": "opposed", "J_meV": -22.9}, {"pair": "V–V", "distance_Å": 2.85, "neighbours": 1, "spins": "parallel", "J_meV": -7.6}, {"pair": "V–V", "distance_Å": 2.9, "neighbours": 4, "spins": "parallel", "J_meV": -17.3}, {"pair": "Mn–Mn", "distance_Å": 2.9, "neighbours": 4, "spins": "parallel", "J_meV": -24.2}, {"pair": "Mn–Mn", "distance_Å": 4.09, "neighbours": 4, "spins": "parallel", "J_meV": -17.4}]}, "structure": {"cell": {"a": 2.896, "c": 8.851}, "sites": [["V", "4e", 0, 0, 0.3388], ["Mn", "2a", 0, 0, 0]], "relaxed_in": "r²SCAN", "starting_structure": "a calculated one from the Open Quantum Materials Database"}, "ground_state": {"method": "r²SCAN", "program": "dft", "energy_above_hull_meV_per_atom": null, "magnetic_order": "antiferromagnetic", "kind_of_order_is_decided_in_this_method": false}, "notes_on_the_results": {"notes": ["The state that began with all its spins parallel has lost its moments, and lies 1.8 meV per spin above this order in r²SCAN, which is far less than parallel spins do in the model. So its spins don't follow the model, and none of these values can be relied on.", "In this calculation it is a metal.", "All of one atom's couplings add up to: V +197, Mn +334 meV. In such a sum each counts as positive where it favours this order. The model fades them out between 12 and 24 Å, and each sum is of the faded ones, though the chief couplings are given whole. In the model, parallel spins lie 547 meV per spin above this order, with the structure held.", "Cooled in UppASD, the model ends in a spiral or canted state, 0.28 meV per spin below this order. That gain is 0.2% of the cooled state's energy. In that state the V–V pairs at 2.58 Å that are opposed in this order have a mean cosine of −0.73, and the V–Mn pairs at 4.17 Å that are parallel in this order have a mean cosine of +0.62.", "In a classical Monte Carlo (UppASD) the cooled state orders at 498 K, against 972 K in mean field. That state isn't the collinear order that was calculated, but is nearly level with it and has no net moment either, so its temperatures are taken for the crystal's. Moments this small change their size as they turn, which the model leaves out, so the temperatures may be wrong by a factor of two or more. Couplings that oppose this order cancel 57% of those that favour it. The Monte Carlo's figure is sensitive to errors in that share.", "The response is on a k-mesh of 1,152 points, with a smearing of 0.1 eV.", "A metal's distant couplings converge slowly. In our test on 142 metals of up to 16 atoms, by the force theorem, a k-mesh 1.5 times as fine, with the couplings faded out by 36 Å, changed the mean-field temperature by a median 1%. It changed those stiffnesses and magnon speeds that we would give as values by a median 3%, and one in ten by over 14%, and it reversed the order's stability against small turns in 9 of the metals.", "The remaining notes are on the crystal's structure and ground state.", "The energy above the hull isn't given, since it didn't pass our checks.", "The magnetic order is undecided, since the lowest states are too close to rank with confidence."]}, "run_times": {"this_property": ["r²SCAN single point (6 atoms, 243 k-points, spin-polarised, light settings): 7 s on 4 vCPUs (AMD EPYC).", "r²SCAN single point with exchange couplings (6 atoms, 1,152 k-points, spin-polarised): 5.8 min on 8 vCPUs (Intel Xeon).", "UppASD, classical Heisenberg Monte Carlo temperature scan with the model's ground state and spin waves (6 spins and 13,964 couplings per cell, supercells of some thousands of spins): 61 min on 4 vCPUs (AMD EPYC).", "Together these used 4.8 vCPU-hours."]}}